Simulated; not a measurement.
{"formula": "MnNb3S6", "space_group": "P6_322", "property": "Bader charges", "method": {"name": "r²SCAN, with Bader's analysis of the density", "program": "our DFT code", "known_error": "In our tests on over 100 crystals, our DFT code's and VASP's mean charges of an element differed by 0.01 e in the median, and by about 0.3 e at most, in perchlorates, where our DFT code's match a calculation with all the electrons."}, "notes": ["A Bader charge is not an oxidation state: in a salt it's usually smaller, and in an alloy it also counts how the atoms share the space.", "Our own script averages the atoms' charges, and gives any maximum of the density on a bond between two like atoms of a non-metal or metalloid to those atoms.", "Electrons between the atoms, as in an electride, count as an atom's unless the density has a maximum there.", "The remaining notes are on the crystal's structure and ground state.", "Without a U, r²SCAN can turn an insulating sulfide or selenide with moments into a metal, as r²SCAN did GaV₄S₈ in our tests, though most such metals had no gap in HSE06 either.", "r²SCAN can give a metal moments that are too large, or that the real one lacks, and can choose the wrong order."], "values": {"mean_charges_e": {"Mn": 1.28, "Nb": 1.59, "S": -1.01}, "mean_basin_volumes_Å3": {"Mn": 10.9, "Nb": 13.1, "S": 22.4}}, "structure": {"cell": {"a": 5.822, "c": 12.569}, "sites": [["Mn", "2c", "1/3", "2/3", 0.25], ["Nb", "2a", 0, 0, 0], ["Nb", "4f", "1/3", "2/3", 0.5014], ["S", "12i", 0.0015, 0.3325, 0.624]], "relaxed_in": "r²SCAN", "starting_structure": "a calculated one from the Materials Project"}, "ground_state": {"method": "r²SCAN", "program": "our DFT code", "energy_above_hull_meV_per_atom": 0, "magnetic_order": "ferromagnetic"}, "run_times": {"this_property": ["Our DFT code, r²SCAN single point with Bader charges (20 atoms, 324 k-points, spin-polarised): 54 s on 16 vCPUs (AMD EPYC)."]}}